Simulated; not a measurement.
{"formula": "Y3FeGe3", "space_group": "C2/m", "property": "electric field gradients and quadrupole couplings", "method": {"name": "r²SCAN", "program": "dft", "known_error": "In our tests on 74 crystals, none a known magnet or with a U, 83 quadrupole couplings lay typically 10% from the measured ones, but small ones can be far off, and in four salts with nearly degenerate d orbitals Fe's Mössbauer splittings were mostly 1.6 to 3 times too large."}, "notes": ["The gradients are for atoms at rest. Vzz is the tensor's principal value of largest size. A coupling is the size of eQVzz/h, for the isotope's tabulated quadrupole moment Q (Stone, IAEA, INDC(NDS)-0833, 2021). A site's number counts its element's sites in the structure's order.", "The gradients are those of the magnetic state, whose order, uneven filling of the orbitals or slight distortion can give a site a gradient or an asymmetry that the structure's symmetry forbids. Where it makes a site's atoms differ, the largest is given. An NQR line leaves out the hyperfine field of that order, which would split it.", "The remaining notes are on the crystal's structure and ground state.", "r²SCAN puts the magnetic metals Cr, Fe and Co too low in energy beside many of their compounds, so one that has been made can seem unstable, most of all where that element is among its competing phases.", "r²SCAN can give a metal moments that are too large, or that the real one lacks, and can choose the wrong order."], "caution": "Some of these results are doubtful; see the notes after them.", "values": {"sites": {"Y1": {"Vzz_1e21_V_per_m2": -1.43, "asymmetry": 0.92}, "Y2": {"Vzz_1e21_V_per_m2": -1.96, "asymmetry": 0.09}, "Y3": {"Vzz_1e21_V_per_m2": -2.06, "asymmetry": 0.67}, "Fe": {"Vzz_1e21_V_per_m2": -2.92, "asymmetry": 0.57}, "Ge1": {"Vzz_1e21_V_per_m2": 10.1, "asymmetry": 0.26, "Vzz_axis": "at 64° to its shortest bond (to Fe)", "isotope": "73Ge", "quadrupole_coupling_size_MHz": 48.0, "highest_NQR_line_MHz": 7.95}, "Ge2": {"Vzz_1e21_V_per_m2": -10.5, "asymmetry": 0.24, "Vzz_axis": "along b", "isotope": "73Ge", "quadrupole_coupling_size_MHz": 49.6, "highest_NQR_line_MHz": 8.22}, "Ge3": {"Vzz_1e21_V_per_m2": 10.0, "asymmetry": 0.31, "Vzz_axis": "towards a neighbouring Ge", "isotope": "73Ge", "quadrupole_coupling_size_MHz": 47.6, "highest_NQR_line_MHz": 7.87}}}, "structure": {"cell": {"a": 10.733, "b": 4.234, "c": 13.891, "beta": 110.6}, "sites": [["Y", "4i", 0.025, 0, 0.3795], ["Y", "4i", 0.0978, 0, 0.9206], ["Y", "4i", 0.2455, 0, 0.2275], ["Fe", "4i", 0.2581, 0, 0.5913], ["Ge", "4i", 0.358, 0, 0.4536], ["Ge", "4i", 0.3744, 0, 0.9244], ["Ge", "4i", 0.4555, 0, 0.7607]], "relaxed_in": "r²SCAN", "starting_structure": "a calculated one from the Alexandria database"}, "ground_state": {"method": "r²SCAN", "program": "dft", "energy_above_hull_meV_per_atom": 38, "magnetic_order": "antiferromagnetic"}, "notes_on_the_results": {"notes": ["By Löwdin's projections, Ge1's p orbital along the axis of Vzz holds 0.97 electrons, and the two across it 1.16 each on average; Ge2's p orbital along the axis of Vzz holds 1.17 electrons, and the two across it 0.96 each on average; Ge3's p orbital along the axis of Vzz holds 0.93 electrons, and the two across it 1.16 each on average. These counts move charge from anions to cations, so they compare only between sites with like neighbours, and to about 0.03 electron. In our tests such counts followed large changes of a gradient, but not always those of about 10%.", "At Y1, Y2, Y3 and Fe, a coarser mesh of k-points may change the gradient by up to a quarter, or by 0.04 × 10²¹ V/m² where it is small.", "Where the asymmetry is near 1, Vzz's sign and axis say little.", "The remaining notes are on the crystal's structure and ground state.", "In its magnetic order, a distortion shifts atoms by up to 0.03 Å, which is averaged out in the structure that is given."]}, "run_times": {"this_property": ["r²SCAN single point with electric field gradients, 2 runs (28 atoms, spin-polarised): 2.9 min (105 k-points) and 5.3 min (180 k-points) on 16 vCPUs (AMD EPYC).", "r²SCAN single point (28 atoms, 162 k-points, spin-polarised): 6.6 min on 16 vCPUs (AMD EPYC).", "Together these used 4.0 vCPU-hours."]}}